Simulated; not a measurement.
{"film": "amorphous In–Ga–Zn oxide (In:Ga:Zn = 1:3:6)", "defect": "an added O₂ molecule", "series": "O₂ molecules in amorphous In–Ga–Zn oxide (In:Ga:Zn = 1:3:6), from site to site", "method": "Plane-wave PAW DFT in our DFT code, at the one k-point (¼, ¼, ¼) and at the film's own fixed lattice. r²SCAN found the structures, with the middle of a smooth cutoff at 330 eV in the searches and then at 540 eV. HSE06, DD-PBE0 and HISS are single points at those structures, at 510 eV. DD-PBE0 has 1/ε∞ = 0.288 of exact exchange, by the film's calculated ε∞, and HISS is a double range-separated hybrid. An even number of electrons was relaxed without spin, and then tested for a lower magnetic state in r²SCAN, but not in the hybrids. \"HSE06, relaxed\" is no single point, but has each structure converged again in HSE06. At each charge DFT relaxed starting structures about the site. Where a first round of those gave a form of the wanted sort, with an even number of electrons, a learned potential proposed more. The lowest form of that sort was taken, which needn't be the lowest in the cell. Where hops were searched, it then settled, step by step, into any lower minimum that it reaches with its charge kept, either over less than 0.2 eV or, if that minimum is no hop away, by a way no higher than its lowest hop. The film wasn't annealed about it. The two added O stay bonded: as a molecule at 0, a superoxide at −1 and a peroxide at −2. Unlike other even forms, the molecule was relaxed with spin, as a triplet, and has to keep at least 1.4 of its spin of 2 on its own atoms. Two separate added O may lie lower, and so may the charge −4, as two oxide ions. The first starts lay within about 3.5 Å of the chosen O, and were followed wherever they relaxed to. No dispersion correction was added, which would lower a molecule's energy in the film. Its turning and rattling are treated as harmonic vibrations, which is crude in a wide void. A formation energy has the Fermi level at the same method's conduction edge, counts O from ½O₂ at rest, and has Kumagai and Oba's correction for a charge's images. A level (q/q′) is the Fermi level at which those charges' lowest forms tie. Unless they say otherwise, levels are counted from the same method's conduction edge in the perfect cell, with its atoms at rest, so a positive one is in the band. The valence edge is that cell's highest filled level, and a level under it means that the holes would rather be in the band. Two charges' forms may lie at different places, and what is calculated from both then includes the energy of that move. The edges are from a 2×2×2 mesh through Γ. Electrons that spread over more than a quarter of the atoms are the band's, and give no value. Atoms' charges and spins, lengths and harmonic wavenumbers are r²SCAN's, the last with all but the defect's own atoms held. A free energy adds the ideal gases, those atoms' modes and an O₂'s spin states, less the chosen O's three modes for each O of the film that those atoms include or replace, and no other change in the film's vibrations or edges. To see whether the glass itself had relaxed, each of r²SCAN's forms was undone and relaxed, which can miss a gain. A form one hop away wasn't, and may include one. It's the end of a hop that was recorded, and others may end lower. In, Ga and Zn count as bonded to O, F or N within 2.65, 2.35 and 2.5 Å, and to Cl within 0.35 more. Two anions are bonded within 2.1 Å, or 2.3 with Cl. A metal's count of O leaves out an added O₂. Its bond to O is broken or made if it passes that length by 0.15 Å on both sides. Coordinates are in Å from the middle of the defect's anions, or from the O that has most of a lone hole, as are a form's distances to the chosen site and to other forms. The film's change leaves out any atom that is added or taken out, with its bonds.", "film's_making": "The film is modelled by 8 cubic, periodic and stoichiometric cells of 154 atoms, with no surface and no hydrogen of their own. A learned potential cooled each from a melt, at 10 K/ps from 1,900 to 700 K, at no pressure. r²SCAN relaxed the cells to zero pressure, though a cube keeps a shear stress of about 1 GPa, and aged them: it put a vacancy (neutral, and +2) or a proton at each O, or a hydride beside each metal atom, relaxed, undid that and relaxed again, and kept any form that was over 0.04 eV lower with no O–O or metal–metal bond. A wider search can still find lower ones. A sputtered or ALD film isn't made so, and its structure may differ.", "known_errors": "At 30 sites of ten such defects in three compositions, r²SCAN's search was repeated with up to twice the starts and other random shakes. Of their 55 forms, 51 kept their energy within 0.05 eV. The other four differed by 0.3 to 0.5 eV (20 to 35% of r²SCAN's mean gap), two each way, so a search can miss a lower form. In cells four times as large, relaxed again in r²SCAN at the lower cutoff and with no new search, 55 formation energies moved by 0.13 eV, and 39 levels by 0.12 (root mean squares; both about 9% of that gap). Those of charged added O, of two holes and of two trapped electrons moved by up to 0.5. At the same structures, 16 r²SCAN levels differed in VASP by 0.04 eV, and 47 formation energies by 0.08 (root mean squares; 3 and 6% of that gap). From each method's conduction edge, 27 two-electron levels of added O, and of N, F or Cl in an O's place, lay on average 0.60 eV higher in r²SCAN than in the RPA with G₀W₀'s edge, and 0.42 higher in HSE06 (20 and 14% of G₀W₀'s gap). DD-PBE0's and HISS's differed from the RPA's by 2 and 4% of it (root mean squares).", "lab_check": "No energy or level of this defect in an amorphous film was compared with a measurement, so those and their trends with composition are unchecked. We found no sound measured energy of a peroxide of In, Ga or Zn. In crystals, the enthalpies of making Li₂O₂, SrO₂ and BaO₂ from their metals' oxides and O₂ were compared with measured ones, at 298 K and with r²SCAN's harmonic modes. HSE06's were too high by 0.29 eV for each added O (a root mean square; 49% of their size), which misses our bar of 0.2 eV, DD-PBE0's by 49%, HISS's by 41% and r²SCAN's by 27%. HSE06's changes between metals were off by 17% of the measured changes, within our bar of 50%. HSE06's gap of amorphous InGaZnO₄ is 21% under measured ones, and DD-PBE0's and HISS's are 8 to 9% over.", "cell": {"atoms": "In7 Ga21 Zn42 O84", "side_Å": 12.48, "film's_density_g/cm³": 5.44}, "site": "cell 8, site 103, an O that was chosen beside its cell's widest void", "cell's_gap_eV": {"r²SCAN": 1.4, "HSE06": 2.58, "DD-PBE0": 3.66, "HISS": 3.5, "HSE06, relaxed": 2.62}, "calculated_static_permittivity_in_the_correction": 11.7, "charges": [{"charge": "0", "starting_structures": "28, of which 2 shared their charge with a band, or had another spin on the molecule", "it_is": "a triplet O₂ molecule", "bonds": ["O–O at 1.210 Å"], "its_anions": [{"atom": "O", "its_metals_(and_how_many_O_each_has)": "none", "Bader_charge_e": -0.05, "spin": 0.93}, {"atom": "O", "its_metals_(and_how_many_O_each_has)": "none", "Bader_charge_e": -0.06, "spin": 0.91}], "from_the_chosen_site_Å": 2.53, "film's_change": {"furthest_move": "O by 0.30 Å"}, "atoms_within_3.5_Å_xyz": "O 0.39 0.46 0.07; O -0.39 -0.46 -0.07; O 2.00 -1.13 -1.26; O -1.83 1.74 1.09; O -0.67 -0.53 2.63; O -0.84 2.34 -1.59; Zn 0.79 -2.67 -0.99; O 2.37 0.08 1.80; Ga -2.33 1.74 -0.67; Ga -2.23 0.21 2.02; Zn 2.18 0.64 -2.09; O -2.86 0.10 -1.32; Ga 1.02 0.17 3.01; O 2.08 2.36 -1.01; O -1.08 -2.83 -1.32; O 1.25 -3.02 0.90; Zn -0.42 2.69 2.15; In 2.91 -1.72 0.86", "its_own_atoms'_wavenumbers_cm⁻¹": [1549, 218, 204, 166, 145, 106], "formation_energy_eV": {"r²SCAN": 0.54, "HSE06": 1.01, "DD-PBE0": 0.99, "HISS": 0.95, "HSE06, relaxed": 0.99}, "to_add_for_a_free_energy_eV": {"against": "0.2 bar of O₂", "100 °C": 0.65, "250 °C": 0.88}}, {"charge": "−1", "starting_structures": "14", "it_is": "a superoxide ion", "bonds": ["O–O at 1.339 Å"], "its_anions": [{"atom": "O", "its_metals_(and_how_many_O_each_has)": "Zn at 2.26 Å (4 O), In at 2.43 Å (5 O)", "Bader_charge_e": -0.48, "spin": 0.37}, {"atom": "O", "its_metals_(and_how_many_O_each_has)": "Zn at 2.07 Å (4 O)", "Bader_charge_e": -0.39, "spin": 0.45}], "from_the_chosen_site_Å": 4.04, "film's_change": {"furthest_move": "O by 1.64 Å", "move_over_0.5_Å": "5 O and 1 Zn", "bonds_broken": "1 In–O", "bonds_made": "1 In–O, 1 Ga–O and 1 Zn–O"}, "atoms_within_3.5_Å_xyz": "O -0.37 -0.15 0.54; O 0.37 0.15 -0.54; Zn -0.07 1.97 -1.43; Zn 0.90 -0.87 2.27; O -0.07 2.58 0.58; Zn -1.19 -2.50 0.13; In -2.77 0.15 0.30; O -2.24 -1.38 -1.07; O -2.08 1.28 -1.64; Zn -0.77 1.81 2.22; O 0.28 -2.66 1.54; O 2.62 -0.19 1.66; Zn -1.74 -0.38 -2.61; O 2.41 -1.90 -0.83; Ga 1.29 -1.80 -2.30; O 0.14 -3.08 -1.27; O -0.01 -0.83 -3.26; O -0.16 0.35 3.37; Ga 3.34 -0.61 0.05", "its_own_atoms'_wavenumbers_cm⁻¹": [1074, 394, 301, 260, 170, 152], "highest_filled_Kohn–Sham_level,_where_it's_over_the_valence_edge_and_lies_at_the_defect,_from_the_conduction_edge_eV": {"r²SCAN": -0.93, "HSE06, relaxed": -2.08}, "formation_energy_eV": {"r²SCAN": -0.13, "HSE06": 0.12, "DD-PBE0": -0.35, "HISS": -0.36, "HSE06, relaxed": 0.07}, "of_which_the_images'_correction_in_r²SCAN_eV": 0.09, "to_add_for_a_free_energy_eV": {"against": "0.2 bar of O₂"}}, {"charge": "−2", "starting_structures": "49", "it_is": "a peroxide ion", "bonds": ["O–O at 1.493 Å"], "its_anions": [{"atom": "O", "its_metals_(and_how_many_O_each_has)": "Zn at 2.15 Å (4 O), Zn at 2.15 Å (4 O), In at 2.31 Å (5 O)", "Bader_charge_e": -0.73}, {"atom": "O", "its_metals_(and_how_many_O_each_has)": "Zn at 1.99 Å (4 O)", "Bader_charge_e": -0.7}], "from_the_chosen_site_Å": 4.13, "film's_change": {"furthest_move": "O by 1.64 Å", "move_over_0.5_Å": "6 O and 1 Zn", "bonds_broken": "1 In–O", "bonds_made": "1 In–O, 1 Ga–O and 1 Zn–O"}, "its_own_atoms'_wavenumbers_cm⁻¹": [828, 461, 401, 334, 213, 204], "highest_filled_Kohn–Sham_level,_where_it's_over_the_valence_edge_and_lies_at_the_defect,_from_the_conduction_edge_eV": {"r²SCAN": -0.59, "HSE06": -1.77, "DD-PBE0": -2.86, "HISS": -2.72, "HSE06, relaxed": -1.65}, "formation_energy_eV": {"r²SCAN": -0.61, "HSE06": -0.61, "DD-PBE0": -1.53, "HISS": -1.45, "HSE06, relaxed": -0.65}, "of_which_the_images'_correction_in_r²SCAN_eV": 0.43, "to_add_for_a_free_energy_eV": {"against": "0.2 bar of O₂"}}], "between_the_charges'_forms_in_r²SCAN_Å": {"0 and −1": 5.8, "0 and −2": 5.8, "−1 and −2": 0.2}, "levels_from_the_conduction_edge_eV": {"(0/−2)": {"r²SCAN": -0.57, "HSE06": -0.81, "DD-PBE0": -1.26, "HISS": -1.2, "HSE06, relaxed": -0.82}, "(0/−1)": {"r²SCAN": -0.67, "HSE06": -0.89, "DD-PBE0": -1.34, "HISS": -1.31, "HSE06, relaxed": -0.92}, "(−1/−2)": {"r²SCAN": -0.48, "HSE06": -0.73, "DD-PBE0": -1.17, "HISS": -1.1, "HSE06, relaxed": -0.72}}, "correlation_energy_U,_the_second_electron's_level_less_the_first's_eV": {"r²SCAN": 0.19, "HSE06": 0.16, "DD-PBE0": 0.17, "HISS": 0.21, "HSE06, relaxed": 0.21}, "stablest_of_these_charges_at_the_conduction_edge,_before_any_hop": {"r²SCAN": "−2", "HSE06": "−2", "DD-PBE0": "−2", "HISS": "−2", "HSE06, relaxed": "−2"}, "those_methods_agree_on_it": true, "notes": ["At charge −1, the film doesn't go back once the defect is undone, but in r²SCAN stays 0.06 eV over where it began.", "At charge −2, the film doesn't go back once the defect is undone, but in r²SCAN stays 0.06 eV over where it began."], "note_on_the_runs": "A run of rough relaxations has up to four, with the time of all and the steps of the longest.", "run_times": ["rough r²SCAN relaxations of a search, in our DFT code, 8 runs (154 to 156 atoms): 61 to 1,969 s each on 8 vCPUs (AMD EPYC, Intel Xeon).", "rough r²SCAN relaxations of a search, in our DFT code, 34 runs (154 to 156 atoms): 82 to 1,437 s each on 4 vCPUs (AMD EPYC, Intel Xeon).", "relaxations with a learned potential, and not DFT, 2 runs (156 atoms): 6 to 11 s each on one shared H100.", "r²SCAN relaxation and single point, in our DFT code (156 atoms): 1,592 s on 16 vCPUs (Intel Xeon).", "single points in HSE06, DD-PBE0, HISS, with the search for lower states, in our DFT code, 3 runs (156 atoms): 36 to 230 s each on one H100.", "HSE06 relaxation and single point, in our DFT code, 3 runs (156 atoms): 22 to 94 s each on one H100.", "r²SCAN force constants by finite differences, in our DFT code, 4 runs (154 to 156 atoms): 141 to 5,364 s each on 8 vCPUs (AMD EPYC, Intel Xeon).", "r²SCAN relaxation and single point, in our DFT code, 4 runs (154 to 156 atoms): 164 to 2,014 s each on 8 vCPUs (AMD EPYC, Intel Xeon).", "the molecule O₂ in each method, in our DFT code (2 atoms): 270 s on 8 vCPUs (AMD EPYC).", "r²SCAN relaxation and single point, in our DFT code (154 atoms): 11 s on one H200.", "single points in HSE06, DD-PBE0, HISS, with the search for lower states, in our DFT code (154 atoms): 34 s on one H200.", "HSE06 relaxation and single point, in our DFT code (154 atoms): 21 s on one H200.", "single points in r²SCAN, HSE06, DD-PBE0, HISS, with the search for lower states, in our DFT code (154 atoms): 93 s on one H200.", "single points in HSE06, with the search for lower states, in our DFT code (154 atoms): 31 s on one H200."]}